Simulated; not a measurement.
{"material": "amorphous Al₄₂Si₃₂Ba₂₆ oxide", "family": "silicate glasses and oxynitrides", "design": {"base": "Al", "second": "Si", "second_percent": 32, "third": "Ba", "third_percent": 26, "fourth": null, "fourth_percent": 0, "nitrogen": 0}, "nominal_atomic_percent": {"Al": 16.6, "Ba": 10.28, "O": 60.47, "Si": 12.65}, "method": "One cell of this glass, which learned potentials quenched from the melt and DFT then relaxed. One cell's values scatter about the glass's. Springs kept the hot anions from pairing. So fast a quench leaves more disorder than a real glass has, and the composition may really crystallise or unmix. VASP then calculated the cells in r²SCAN+rVV10 at one k-point, without spin. A cell counts as relaxed if no force is over 0.15 eV/Å. A learned potential proposes how the ions follow a strain or a field, and directions in which it slides are pinned. That can leave one cell's modulus a fifth too high. The moduli are Voigt's averages, an upper bound. Neighbours are counted within 1.32 times the cation's usual distance to its three nearest anions, and their means are over the cations. The mean bond length averages each kind of bond's median. The formation energy is from the elements' crystals and molecules, whose runs had their own cutoff and k-meshes, with no correction. The electrons' responses are plain r²SCAN's. The spectrum is of independent electrons on a finer mesh, with the empty bands raised by HSE06's shift. Tauc's line is fitted where α is 30,000 to 200,000 per cm, and no gap is given where it ends well below the cells' lowest transitions. The index is at 633 nm, from ε∞ in a finite field, with that spectrum's dispersion.", "check_against_measurements": {"summary": "Against measurements on dense films and bulk glasses of oxides and oxynitrides, this method's mean error, and its root-mean-square error in a change, were: density 1% low and 5% (45 cases); Young's modulus 18% low and 21% (29 cases); index 1% high and 3% (34 cases); dielectric constant κ 3% low and 37% (76 cases); Tauc gap 13% low and 23% (31 cases, and 1 with no value). Over amorphous materials of all sorts, they were 1% high and 2% for 50 bond lengths, and 1% high and 13% for 53 coordination numbers. No formation energy or thermal conductivity was compared.", "properties": {"density": {"bar": "met", "least_change_taken_as_resolved": "12%"}, "Young's modulus": {"bar": "missed, with an error in a change of 21% (23% among films), against a bar of 11% and 64% for predicting no change", "least_change_taken_as_resolved": "26%"}, "refractive index": {"bar": "missed, with an error in a change of 4.1% among films, against a bar of 3.5% and 19% for predicting no change", "least_change_taken_as_resolved": "7%"}, "dielectric constant κ": {"bar": "missed, with an error in a change of 37% (45% among films), against a bar of 15% and 90% for predicting no change", "least_change_taken_as_resolved": "57%"}, "Tauc gap": {"bar": "missed, with an error in a change of 23%, against a bar of 9% and 39% for predicting no change", "least_change_taken_as_resolved": "26%"}, "mean bond length": {"bar": "missed, with an error in a change of 2.7% among films, against a bar of 2% and 22% for predicting no change", "least_change_taken_as_resolved": "4%"}, "mean coordination number": {"bar": "missed, with an error in a change of 13% (15% among films), against a bar of 10% and 69% for predicting no change", "least_change_taken_as_resolved": "17%"}}}, "atoms_in_the_cell": {"Al": 16, "Ba": 10, "O": 60, "Si": 13}, "density_g_per_cm3": 3.559, "youngs_modulus_gpa": 65.157, "mean_coordination": 5.103, "mean_bond_length_angstrom": 2.156, "formation_energy_ev_per_atom": -3.189, "bulk_modulus_gpa": 52.327, "shear_modulus_gpa": 25.206, "failures": [], "structure_from_the_learned_potential": {"cubic_cell_side_angstrom": 11.383, "positions_angstrom": {"Al": [[5.475, 9.925, 2.338], [6.318, 1.588, 6.506], [3.995, 7.841, 2.79], [6.459, 4.74, 7.113], [9.592, 0.689, 2.066], [3.34, 3.255, 6.827], [1.02, 2.756, 4.428], [7.862, 8.44, 2.199], [4.49, 5.193, 9.771], [4.985, 1.514, 1.784], [3.503, 2.185, 10.514], [6.901, 4.092, 1.694], [10.62, 9.729, 5.448], [2.072, 0.662, 8.555], [8.007, 7.947, 10.47], [5.927, 7.149, 0.348]], "Ba": [[2.934, 4.712, 1.319], [0.827, 8.12, 8.89], [2.675, 9.713, 5.672], [8.397, 10.194, 7.734], [4.451, 9.859, 9.967], [0.07, 6.348, 5.516], [8.875, 2.838, 4.772], [9.947, 5.796, 0.84], [2.116, 11.373, 1.392], [0.665, 3.615, 9.123]], "O": [[3.674, 2.252, 0.886], [6.363, 0.685, 7.987], [6.851, 9.809, 3.495], [2.602, 2.786, 5.146], [3.35, 3.896, 10.106], [0.755, 8.952, 1.573], [7.33, 9.815, 1.103], [8.886, 9.468, 10.395], [2.66, 7.275, 1.839], [0.842, 6.79, 11.337], [9.092, 0.357, 0.45], [4.762, 5.975, 11.265], [4.277, 6.592, 3.974], [7.703, 7.256, 3.468], [4.215, 1.318, 3.419], [2.142, 1.069, 10.287], [11.346, 2.382, 5.735], [7.414, 4.48, 0.064], [9.23, 5.518, 4.942], [9.066, 6.942, 9.541], [4.72, 2.17, 5.949], [9.625, 8.556, 2.113], [9.473, 0.892, 6.81], [10.879, 10.943, 2.473], [0.439, 3.76, 0.768], [0.014, 8.883, 4.096], [4.596, 4.855, 6.797], [8.442, 0.559, 3.354], [3.656, 6.332, 8.724], [4.911, 1.278, 10.041], [6.394, 2.483, 1.929], [7.035, 11.169, 10.227], [6.888, 0.369, 5.395], [1.208, 1.994, 2.827], [6.565, 5.3, 4.783], [2.418, 8.934, 11.048], [7.038, 3.161, 6.663], [2.193, 4.651, 7.115], [5.352, 8.204, 1.666], [10.062, 2.367, 2.209], [2.654, 7.181, 6.476], [5.702, 5.3, 2.22], [8.835, 4.367, 9.293], [0.27, 11.161, 5.69], [6.101, 4.557, 9.064], [0.428, 1.094, 8.038], [7.79, 5.869, 7.42], [8.203, 4.692, 2.752], [2.603, 10.452, 8.113], [10.606, 5.645, 7.883], [4.449, 3.94, 3.923], [10.79, 8.76, 6.868], [0.283, 4.118, 3.494], [7.355, 2.35, 9.869], [6.293, 8.028, 10.186], [8.902, 9.997, 5.113], [3.978, 9.498, 3.342], [4.938, 11.206, 1.31], [7.722, 7.24, 0.734], [2.928, 2.112, 8.018]], "Si": [[8.128, 10.594, 11.32], [7.763, 10.874, 4.343], [4.089, 2.469, 4.471], [1.697, 7.932, 0.696], [5.258, 5.35, 3.774], [3.271, 5.906, 7.215], [9.084, 5.761, 8.396], [0.126, 3.071, 2.168], [7.399, 3.95, 9.942], [11.047, 0.998, 6.608], [8.007, 5.795, 3.988], [10.94, 9.33, 2.585], [6.399, 1.117, 9.542]]}}, "structure_relaxed_by_dft": {"cubic_cell_side_angstrom": 11.346, "positions_angstrom": {"Al": [[5.465, 9.897, 2.29], [6.302, 1.559, 6.493], [3.973, 7.822, 2.782], [6.449, 4.738, 6.984], [9.551, 0.701, 2.064], [3.324, 3.247, 6.815], [1.006, 2.755, 4.451], [7.823, 8.397, 2.21], [4.482, 5.161, 9.724], [4.961, 1.51, 1.77], [3.485, 2.186, 10.487], [6.886, 4.079, 1.69], [10.595, 9.707, 5.429], [2.055, 0.636, 8.536], [7.981, 7.932, 10.432], [5.898, 7.122, 0.328]], "Ba": [[2.925, 4.697, 1.323], [0.92, 8.12, 8.822], [2.669, 9.712, 5.61], [8.385, 10.088, 7.713], [4.441, 9.882, 9.952], [0.115, 6.318, 5.489], [8.853, 2.824, 4.775], [9.914, 5.738, 0.778], [2.115, 11.315, 1.406], [0.619, 3.607, 9.097]], "O": [[3.64, 2.253, 0.898], [6.316, 0.636, 7.96], [6.803, 9.756, 3.489], [2.593, 2.779, 5.142], [3.313, 3.887, 10.061], [0.718, 8.919, 1.53], [7.294, 9.793, 1.126], [8.862, 9.448, 10.392], [2.614, 7.243, 1.871], [0.846, 6.746, 11.272], [9.051, 0.389, 0.447], [4.76, 5.924, 11.23], [4.28, 6.591, 3.984], [7.611, 7.224, 3.48], [4.196, 1.295, 3.408], [2.184, 1.006, 10.268], [11.308, 2.397, 5.778], [7.393, 4.43, 0.055], [9.215, 5.505, 4.941], [9.032, 6.972, 9.458], [4.708, 2.155, 5.941], [9.579, 8.508, 2.157], [9.419, 0.863, 6.789], [10.827, 10.911, 2.476], [0.455, 3.747, 0.782], [0.061, 8.868, 4.089], [4.582, 4.845, 6.748], [8.384, 0.559, 3.33], [3.662, 6.322, 8.687], [4.945, 1.377, 10.027], [6.368, 2.475, 1.93], [7.0, 11.137, 10.21], [6.846, 0.339, 5.378], [1.188, 1.972, 2.86], [6.547, 5.256, 4.817], [2.448, 8.889, 11.032], [7.026, 3.129, 6.643], [2.182, 4.651, 7.091], [5.32, 8.172, 1.642], [10.017, 2.376, 2.218], [2.652, 7.187, 6.446], [5.697, 5.285, 2.235], [8.83, 4.4, 9.262], [0.277, 11.145, 5.67], [6.083, 4.53, 9.018], [0.396, 1.051, 8.063], [7.76, 5.863, 7.364], [8.183, 4.681, 2.75], [2.585, 10.384, 8.084], [10.587, 5.644, 7.827], [4.425, 3.925, 3.919], [10.726, 8.754, 6.861], [0.281, 4.117, 3.509], [7.425, 2.332, 9.755], [6.266, 8.014, 10.138], [8.885, 9.955, 5.068], [3.951, 9.491, 3.292], [4.919, 11.176, 1.264], [7.69, 7.216, 0.726], [2.884, 2.088, 7.982]], "Si": [[8.092, 10.574, 11.299], [7.726, 10.823, 4.321], [4.073, 2.45, 4.463], [1.684, 7.892, 0.691], [5.242, 5.332, 3.785], [3.269, 5.9, 7.179], [9.063, 5.776, 8.335], [0.125, 3.064, 2.185], [7.39, 3.935, 9.877], [10.999, 0.992, 6.62], [7.987, 5.777, 3.991], [10.901, 9.296, 2.583], [6.408, 1.127, 9.497]]}}, "run_times": ["melt and quench on the learned potential PET-MAD-S 1.6 (with VASP's single points, to correct its pressure), 6 runs (96 to 99 atoms): 7,334 to 8,223 s each on 4 vCPUs (AMD EPYC).", "r²SCAN+rVV10 relaxation in VASP, 6 runs (96 to 99 atoms): 378 to 1,042 s each on 16 vCPUs (AMD EPYC).", "r²SCAN response to a field in VASP, 4 runs (96 to 99 atoms): 1,078 to 1,795 s each on 16 vCPUs (AMD EPYC, Intel Xeon).", "r²SCAN+rVV10 force constants in VASP, 4 runs (96 to 99 atoms): 557 to 818 s each on 16 vCPUs (AMD EPYC).", "r²SCAN+rVV10 elastic constants in VASP, 6 runs (96 to 99 atoms): 843 to 1,410 s each on 16 vCPUs (AMD EPYC, Intel Xeon).", "HSE06 levels in VASP, 4 runs (96 to 99 atoms): 172 to 300 s each on 16 vCPUs (AMD EPYC).", "r²SCAN optical spectrum in VASP, 4 runs (96 to 99 atoms): 605 to 1,275 s each on 16 vCPUs (AMD EPYC).", "r²SCAN response to a field in VASP (again, by damped steps, as the Born charges had missed their sum rule) (96 atoms): 2,307 s on 16 vCPUs (AMD EPYC)."]}